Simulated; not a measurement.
{"formula": "HgZn2Se3", "space_group": "Cc", "property": "point defect", "of": {"defect": "Hg vacancy"}, "method": {"name": "HSE06 supercell at one k-point, with the atoms held where r²SCAN+rVV10 left them after a search in PBEsol, and corrected for its size", "program": "VASP 6.6.1, with our DFT code for the band gap and the permittivities, and pydefect 0.10.1 for the correction", "known_error": "This sort of defect wasn't checked systematically, but donors' levels deeper than 0.1 eV were 0.3 eV from measured ones on average, and anion vacancies' 0.5 eV."}, "notes": ["Charges from +2 to −2 were calculated, in a supercell of 48 atoms whose images lie 10.8 Å apart. There, at one mean-value k-point, away from Γ, VASP relaxed 32 defect structures with PBEsol, and then, with r²SCAN+rVV10, the best at each charge that the defect held. A relaxation stops, often at its first step in the second functional, once it is predicted to gain under 4 meV more in the first or 8 meV in the second, and that gain is counted. One that runs out of steps may have up to 50 meV left. The size correction (after Kumagai and Oba) uses a static permittivity of 12.6 to 13.4 by axis.", "The remaining notes are on the crystal's structure and ground state.", "Without spin–orbit coupling, a narrow gap in r²SCAN+rVV10 of a compound of Sb, Te, Hg or Tl can be too wide as well as too narrow.", "With spin–orbit coupling a gap in r²SCAN+rVV10 is usually too narrow, so it needn't be nearer the real one than the gap without."], "caution": "Some of these results are doubtful; see the notes after them.", "structure": {"cell": {"a": 7.094, "b": 12.335, "c": 7.073, "beta": 109.09}, "sites": [["Hg", "4a", 0, 0.0873, 0], ["Zn", "4a", 0.0025, 0.417, 0.0037], ["Zn", "4a", 0.0034, 0.2545, 0.5056], ["Se", "4a", 0.1055, 0.4184, 0.3698], ["Se", "4a", 0.1379, 0.2629, 0.8726], ["Se", "4a", 0.1405, 0.0947, 0.3961]], "relaxed_in": "r²SCAN+rVV10", "starting_structure": "a calculated one from the Alexandria database"}, "values": {"host_band_gap_eV": 1.44, "stable_charges": [2, 0, -2], "transition_levels": [{"charges": "+2/0", "above_valence_band_eV": 0.29, "below_conduction_band_eV": 1.15}, {"charges": "0/-2", "above_valence_band_eV": 0.5, "below_conduction_band_eV": 0.93}]}, "ground_state": {"method": "r²SCAN+rVV10", "program": "our DFT code", "energy_above_hull_meV_per_atom": 15, "magnetic_order": "none"}, "notes_on_the_results": {"notes": ["VASP then ran HSE06 on four of the defect's structures and on the perfect cell, with the atoms held. Those are the states that were stable in r²SCAN or might become so, and the hybrid hasn't tested any other charge. The valence-band top is the perfect cell's highest level, moved by r²SCAN's step from its k-point to the true top, and the gap of 1.4 eV is HSE06's by our DFT code. These values leave out spin–orbit coupling, which narrows the ground state's gap by 0.11 eV.", "As the Fermi level rises through the gap, the defect's charge goes from +2 to 0, then −2. (+2/0) lies 0.29 eV above the valence-band top and 1.15 eV below the conduction-band bottom. It takes more than one electron at once (negative U), and there the charge +1 lies 0.87 eV higher. (0/−2) lies 0.50 eV above the valence-band top and 0.93 eV below the conduction-band bottom. It takes more than one electron at once (negative U), and there the charge −1 lies 0.35 eV higher by a hydrogen-like estimate.", "Counting from the valence-band top, the study from r²SCAN+rVV10's energies, in the same gap, has (+2/0) at 0.17 eV; (0/−2) at 0.35 eV.", "At a charge of −2, its 4 nearest Se (at first 2.65 Å away) move about 0.3 Å inwards. At a charge of 0, one Se atom nearby moves 1.0 Å towards the site, and then has 1 Se at 2.45 Å and 2 Zn at 2.49 to 2.52 Å, while one other Se atom moves 0.7 Å towards the site. At a charge of +2, one Se atom nearby moves 3.3 Å, into the empty site, and then has 3 Se at 2.51 to 2.65 Å.", "At a charge of 0 or above, the vacancy's holes can bond the anions around it in many ways. So further starting structures brought those anions together, or moved one towards the empty site. The most promising new structures, if any, were also relaxed in r²SCAN+rVV10, and count where it finds them clearly lower. A still lower one isn't ruled out. That near the valence-band top, and at so high a charge, (+2/0) may not lie in the gap at all, given the error of the correction for the cell's size.", "At a charge of +2 it has in effect become Se on Hg's site beside a vacancy of Se. No barrier to that change was calculated, so a plain vacancy may persist, with other levels. Only the nearest neighbours are listed, so longer bonds may be left out."]}, "run_times": {"this_property": ["Our DFT code, r²SCAN single point, 2 runs (12 atoms): 14 s (36 k-points) and 34 s (135 k-points) on 4 vCPUs (AMD EPYC).", "Our DFT code, r²SCAN single point with band energies (12 atoms, 100 k-points, bands at 150 k-points): 22 s on 16 vCPUs (AMD EPYC).", "Our DFT code, r²SCAN single point with band energies, 2 runs (12 atoms): 22 s (4×4×4 k-mesh, bands at 4 k-points) and 26 s (100 k-points, bands at 5 k-points) on 4 vCPUs (AMD EPYC).", "Our DFT code, HSE06 single point (12 atoms, 4×4×4 k-mesh): 2.6 min on 16 vCPUs (AMD EPYC).", "Our DFT code, r²SCAN DFPT Γ-point phonons, permittivity and Born charges with their ground state (12 atoms, 100 k-points, further k-points of its own for the field's response): 3.1 min on 16 vCPUs (AMD EPYC).", "pydefect, finite-size charge corrections, 25 runs: 2 to 3 s each on 4 vCPUs, summing to 65 s.", "Its runs, timed or not, include those on the perfect crystal, and the semilocal search for the defect's structures."]}}